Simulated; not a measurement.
{"material": "amorphous Ge₃₇Sn₁₃Te₂₉Se₂₁", "nominal_atomic_percent": {"Ge": 37.0, "Se": 21.0, "Sn": 13.0, "Te": 29.0}, "how_its_cells_were_made": "A learned potential (a NEP) cooled 6 melts of about 100 atoms (starting temperature 1200 K) at 0.7 to 2.1 K/ps, under 0.3 GPa, and another, PET-MAD, annealed them. VASP, in r²SCAN+rVV10 without spin, then relaxed each glass's atoms and volume at 0 K. The melts were cooled under a load, which was chosen to bring six trial glasses near their measured densities. So fast a quench leaves more disorder than a real glass has, and the composition may really crystallise or unmix.", "cell": "Number 4 of 6. One cell's values scatter about the glass's.", "atoms_in_the_cell": {"Ge": 37, "Se": 21, "Sn": 13, "Te": 29}, "structure": {"method": "A learned potential's quench, last relaxed in r²SCAN+rVV10 by our DFT code.", "cubic_cell_side_angstrom": 14.25, "positions_angstrom": {"Ge": [[13.73, 0.98, 9.27], [9.38, 1.34, 13.54], [4.06, 2.84, 7.65], [10.77, 12.69, 9.86], [4.75, 2.57, 1.2], [1.48, 2.85, 5.35], [11.6, 6.47, 11.45], [1.62, 10.46, 8.09], [4.88, 11.16, 4.69], [13.27, 3.61, 5.6], [5.62, 11.02, 11.28], [10.47, 1.27, 7.14], [12.75, 10.14, 14.22], [7.73, 5.1, 13.35], [13.49, 8.82, 5.54], [2.43, 8.72, 9.72], [5.86, 9.99, 8.92], [8.14, 13.81, 2.42], [3.88, 1.8, 9.9], [13.24, 0.99, 12.57], [6.09, 3.2, 13.38], [11.81, 6.97, 5.86], [4.22, 13.49, 10.44], [13.77, 7.33, 12.24], [1.92, 12.69, 9.33], [10.28, 5.9, 7.72], [13.97, 13.56, 2.49], [1.56, 1.26, 12.68], [1.05, 2.8, 1.8], [6.5, 4.78, 5.38], [5.92, 8.6, 1.5], [7.77, 12.65, 7.15], [10.98, 4.05, 11.18], [9.2, 10.86, 5.75], [12.85, 3.3, 1.2], [9.31, 10.61, 1.37], [2.89, 9.89, 5.97]], "Se": [[6.15, 3.95, 7.67], [13.61, 9.69, 11.98], [2.14, 4.24, 3.41], [6.1, 13.63, 3.72], [9.86, 3.89, 13.43], [10.28, 7.56, 13.12], [4.82, 7.36, 3.55], [13.55, 10.44, 7.4], [7.07, 1.17, 12.56], [7.99, 0.82, 6.7], [7.11, 9.97, 4.52], [8.07, 9.22, 8.29], [1.87, 11.85, 4.64], [1.49, 7.93, 5.37], [11.11, 13.12, 7.41], [10.81, 11.59, 13.78], [1.5, 2.28, 10.42], [1.83, 0.59, 2.4], [4.02, 1.19, 5.93], [12.78, 5.54, 4.14], [3.21, 13.75, 12.68]], "Sn": [[13.93, 6.5, 8.12], [7.63, 1.73, 9.83], [6.28, 1.93, 4.77], [13.51, 12.68, 5.55], [2.25, 7.28, 2.51], [6.79, 6.65, 11.19], [10.41, 4.02, 3.06], [10.02, 9.92, 11.64], [11.7, 7.93, 1.38], [1.59, 10.25, 2.49], [7.38, 7.74, 6.08], [4.86, 13.71, 1.09], [5.28, 5.28, 1.91]], "Te": [[4.77, 3.97, 11.2], [4.44, 7.85, 8.27], [5.11, 12.07, 7.3], [1.12, 0.06, 7.29], [9.06, 4.15, 5.63], [13.87, 12.9, 10.69], [8.68, 4.67, 9.88], [2.57, 3.44, 13.99], [12.25, 0.66, 0.83], [8.25, 2.11, 1.92], [11.8, 1.6, 4.61], [2.34, 4.7, 7.07], [0.47, 11.93, 0.41], [9.84, 8.12, 4.56], [4.21, 7.07, 14.19], [10.62, 1.09, 10.69], [12.87, 10.12, 3.39], [3.14, 10.0, 11.81], [7.97, 12.81, 9.81], [7.56, 12.49, 0.23], [13.4, 3.7, 12.81], [14.17, 6.64, 0.48], [8.07, 5.98, 1.61], [10.13, 12.41, 3.4], [12.32, 4.05, 8.18], [4.22, 10.85, 1.27], [1.39, 6.4, 10.6], [11.57, 7.97, 9.3], [7.28, 9.31, 12.63]]}}, "density": {"method": "The volume that VASP's r²SCAN+rVV10 gave after the learned potential's quench.", "known_error": "It was about 4% under the measured density in 32 chalcogenide glasses and films.", "g_per_cm3": 5.5}, "thermal_conductivity": {"method": "Calculated by the harmonic theory of Allen and Feldman, in r²SCAN+rVV10 without spin, by our plane-wave PAW DFT code. That relaxed the cell's atoms again at its volume, to 0.003 eV/Å, and found its force constants by perturbation theory, at 300 eV and Γ. They were interpolated to 4×4×4 wavevectors. The long-ranged forces of the Born charges are left out in this cell, where the filled and empty levels at that k-point, which may be a defect's, lie within 0.5 eV, and the levels there are smeared by 0.05 eV. A mode's diffusivity sums its couplings to the others by the heat flux, and we gave that sum's delta function a Gaussian's standard deviation of 0.34 meV, which is four spacings of the lower half of the modes. The modes have Bose–Einstein statistics, and the structure is frozen at every temperature. Anharmonicity, the long free paths of sound waves, any electrons' heat and a film's interfaces are left out.", "known_error": "It usually reads low, and it failed its check on changes. For about 35 chalcogenide glasses and films at room temperature, it gave a median of about 0.75 of the measured value, and 0.6 to 1.15 for eight in ten. Most bulk selenides read about 0.7, as did Ge₂Sb₂Te₅, the best-measured film, while one laboratory's films and two Te-rich glasses mostly read high. It followed the changes among bulk Ge–Ga–Se glasses, but among like tellurides it did worse than assuming none. Other temperatures are unchecked, and many such glasses soften or crystallise below 600 K.", "at_300_k_w_per_m_k": 0.177, "along_x_y_and_z_at_300_k_w_per_m_k": [0.192, 0.162, 0.178], "by_temperature_w_per_m_k": {"100 K": 0.164, "150 K": 0.172, "200 K": 0.175, "250 K": 0.177, "300 K": 0.177, "400 K": 0.178, "500 K": 0.179, "600 K": 0.179}}, "notes_on_the_results": {"remarks": ["1 of the 6 melts showed Bragg peaks at first, and ended amorphous only when cooled again, faster."]}, "run_times": ["r²SCAN+rVV10 relaxation, perturbation theory and Allen–Feldman sums in our DFT code (100 atoms): 986 s on 16 vCPUs (AMD EPYC)."]}